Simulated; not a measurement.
{"formula": "BiF5", "space_group": "I4/m", "property": "dielectric response", "method": {"name": "r²SCAN perturbation theory for the field, and r²SCAN+rVV10 finite displacements for the vibrations, at 0 K", "program": "dft", "known_error": "In our tests of r²SCAN on salts of Pb or Bi, without spin–orbit coupling, the static permittivity was typically 17% from the measured one and up to 68% (12 crystals), and no electronic permittivity under 10 was compared with a measurement."}, "notes": ["The indices and the reflectance, at normal incidence, hold well below the gap and above the vibrations, and the polarisability is by Clausius and Mossotti's relation. A single permittivity is a mean over directions, and the single index and the reflectance follow from the mean electronic permittivity. The principal indices are listed lowest first, and the birefringence is their spread.", "Tensors have x along a and y in the plane of a and b, and a Born tensor is that of the atom at its site's listed position, with a row for each direction of the field. An element's sites are numbered in the structure's order.", "The listed frequencies are harmonic, at Γ and transverse, with each degenerate set given once. Stability away from Γ wasn't calculated.", "The remaining notes are on the crystal's structure and ground state.", "The gap of a halide in r²SCAN+rVV10 is typically 25 to 35% too narrow, by our tests."], "caution": "The crystal's structure or ground state is in some doubt; see the notes after the results.", "values": {"static_permittivity": 7.22, "electronic_permittivity": 2.61, "ionic_permittivity": 4.62, "refractive_index": 1.61, "principal_refractive_indices": [1.61, 1.61, 1.624], "birefringence": 0.014, "reflectance_below_the_gap": 0.055, "electronic_polarisability_Å3_per_formula_unit": 7.02, "static_permittivity_tensor": [[4.36, 0, 0], [0, 4.36, 0], [0, 0, 13.0]], "electronic_permittivity_tensor": [[2.59, 0, 0], [0, 2.59, 0], [0, 0, 2.64]], "born_charges_e": [{"site": "Bi", "mean": 4.3, "tensor": [[3.79, -0.13, 0], [0.13, 3.79, 0], [0, 0, 5.31]]}, {"site": "F1", "mean": -1.36, "tensor": [[-0.58, 0.05, 0], [-0.05, -0.58, 0], [0, 0, -2.9]]}, {"site": "F2", "mean": -0.74, "tensor": [[-0.68, -0.16, 0], [-0.2, -0.92, 0], [0, 0, -0.6]]}], "infrared_active_frequencies_cm-1": [118, 159, 191, 444, 598], "permittivity_that_each_adds": [3.01, 0.42, 0.59, 0.43, 0.16], "other_optical_frequencies_cm-1": [123, 126, 177, 251, 554, 576], "highest_polar_longitudinal_frequency_cm-1": 627}, "measured": ["The measured highest infrared-active phonon that isn't an LO mode is 618 cm⁻¹, at 293 K, by infrared spectroscopy, on a polycrystalline sample (Wassermann and Kraus, Acta Crystallographica Section E: Crystallographic Communications, 2024).", "A measured frequency includes anharmonicity, which a harmonic one leaves out, and a mode that the measurement doesn't see can lie higher.", "Measured: highest zone-centre phonon 618 cm⁻¹ (powder, 293 K, infrared spectroscopy)."], "structure": {"cell": {"a": 6.29, "c": 4.26}, "sites": [["Bi", "2a", 0, 0, 0], ["F", "2b", 0, 0, 0.5], ["F", "8h", 0.1019, 0.2955, 0]], "relaxed_in": "r²SCAN+rVV10", "starting_structure": "a measured one from the Crystallography Open Database"}, "ground_state": {"method": "r²SCAN+rVV10", "program": "dft", "energy_above_hull_meV_per_atom": 0, "magnetic_order": "none"}, "notes_on_the_results": {"notes": ["Of the 4.62 that the ions add to the mean permittivity, 3.01 comes from the vibration at 118 cm⁻¹ (kinetic energy 72% F and 28% Bi), 0.59 from that at 191 cm⁻¹ (88% F and 12% Bi) and 0.43 from that at 444 cm⁻¹ (97% F). The polar vibrations' mean frequency, weighted by what each adds and taken over inverse squares, is 135 cm⁻¹.", "The lowest optical vibration's kinetic energy is 72% F and 28% Bi, and the highest one's 86% F and 14% Bi.", "The structure's symmetry forbids piezoelectricity.", "The remaining notes are on the crystal's structure and ground state.", "Its volume ends 8% smaller than in the measured structure from which it began. The calculation leaves out thermal and zero-point expansion.", "Learned potentials relaxed some other structures of this formula and put them higher, and DFT didn't calculate them, so one may still be lower."]}, "run_times": {"this_property": ["r²SCAN+rVV10 finite-difference Γ-point phonons with their ground state (6 atoms, 108 k-points): 11 s on 16 vCPUs (AMD EPYC).", "r²SCAN DFPT permittivity and Born charges with their ground state (6 atoms, 108 k-points, further k-points of its own for the field's response): 13 s on 4 vCPUs (AMD EPYC).", "Together these used 3.8 vCPU-minutes."]}}